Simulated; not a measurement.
{"material": "amorphous SiO₂/largely crystalline HfO₂ with an oxide layer of 50% Be and 50% Ce", "family": "dipole layers between amorphous silica and largely crystalline hafnia", "design": {"dopant": "Be", "codopant": "Ce", "share": 50}, "added_cations_1e14_per_cm2": {"Be": 3.63, "Ce": 3.63}, "method": "Learned potentials made this structure. NEP89 quenched the two films, and PET-MAD relaxed them, and then, with every mass set to 25 u, melted the middle of the stack at 5000 K, held it at 3200 K for 4.5 ps, cooled it to 1400 K in 9 ps and then to 100 K, and relaxed it. r²SCAN at 500 eV (PAW, Γ point, dipole correction) then relaxed it for up to 12 steps, towards 0.12 eV/Å. Atoms tagged 0 stayed where the potentials put them, and those tagged 2 moved as one body. The undoped stacks' and crystalline oxides' values were calculated beforehand in the DFT code, with the same PAW files. A threshold shift is the vacuum step of a blank, which is the same stack with a layer of HfO₂, less this stack's.", "check_against_measurements": "This method missed its check: for six elements, differences between mean shifts were 0.32 V off, where 0.25 was allowed and predicting no change gives 0.44. That supports a large change's direction, and not its size. The other quantities are unchecked. No measured shift was compared for Be. No measured shift was compared for Ce.", "limits": "There is no silicon channel, gate metal or fixed charge, and the layer was put at the interface by hand. The potentials have no explicit long-range electrostatics. PET-MAD's energies favour large dipoles more than r²SCAN's do, so it probably exaggerates differences between layers. The slab's free faces can set its gap. The melt's height is fixed by an assumed volume for each oxide, which the added thickness mostly repeats.", "note": "This is one small glass. Its step scatters from glass to glass by 0.6 to 1.2 V, depending on the layer, so only the mean of many is a prediction. A state's shares are as the DFT code divides it among the atoms, and another division would give other shares.", "zero_of_the_shifts": "The blank only adds HfO₂ to HfO₂, which should shift nothing, yet its vacuum step lies 0.26 ± 0.05 V from that of the stack with no layer, for an unknown cause. So the zero of these shifts is unsure by about that much, and those from the blank were mostly more negative than the measured ones.", "threshold_shift_of_all_cells_V": {"mean": -0.338, "standard_error": 0.061, "cells": 125, "mean_from_the_stack_with_no_layer": -0.088}, "r2SCAN": {"vacuum_step_hafnia_less_silica_eV": -1.212, "slab_gap_eV": 1.387, "highest_filled_state_shares": {"O": 0.92, "Si": 0.0, "Hf": 0.05, "Ce": 0.03, "Be": 0.0}, "lowest_empty_state_shares": {"O": 0.04, "Si": 0.0, "Hf": 0.0, "Ce": 0.96, "Be": 0.0}, "threshold_shift_V": -0.308, "largest_force_left_eV_per_angstrom": 0.063, "dopants": {"Be": {"effective_coordination_number": 2.85, "oxygen_bond_angstrom": 1.555, "share_of_its_oxygens_on_Si": 0.64, "share_of_its_oxygens_on_Hf": 0.36}, "Ce": {"effective_coordination_number": 5.2, "oxygen_bond_angstrom": 2.238, "share_of_its_oxygens_on_Si": 0.35, "share_of_its_oxygens_on_Hf": 0.7}}, "Si_O_Si_bridges": 42, "oxygens_on_one_Si": 13, "O_O_bonds": 0}, "structure_from_the_learned_potentials": {"cell_angstrom": [10.5, 10.5, 29.0], "elements": "O Si O Si O O O Si O O Si Si O O Si Si O Si O Si O O O O O O Si O O Si Si O Si O O O O O O O O O Si O Si Si Si Si O O O O O O O O Si Si O O O O Si Si O O Si O O O O Si O O Hf O Hf O O O O O O O Hf Hf O Hf O O O O O O O O O O O Hf O Hf O O O Hf Hf O Hf O Hf O O O O Hf O O O O O Hf Hf Hf O Hf O Hf O O O O O Hf Hf O Hf Hf Hf O Hf O Hf O O Ce Be O O O Ce O O Ce O Be O Be Ce O Be O O O", "tags": "10011010111001110001011000111001110010000001100101111000100010110011111012112111111111122212211122222221211122212221212122211111222121122221112211111111111111111111", "positions_angstrom": [[10.113, 4.214, 13.012], [8.084, 5.656, 6.815], [2.458, 1.23, 8.011], [0.108, 2.491, 13.268], [4.067, 6.268, 10.205], [4.621, 7.228, 5.72], [2.34, 3.339, 10.029], [8.967, 0.831, 7.4], [6.068, 9.081, 15.637], [6.088, 8.146, 10.699], [2.647, 3.282, 11.596], [7.81, 8.662, 7.017], [7.625, 8.585, 8.65], [8.324, 6.683, 10.847], [3.077, 6.37, 11.517], [6.709, 9.297, 9.758], [8.011, 5.58, 8.444], [2.859, 3.557, 5.982], [8.404, 7.239, 6.488], [6.417, 4.548, 12.653], [5.014, 1.647, 7.458], [6.223, 6.124, 12.355], [0.979, 6.392, 15.089], [6.356, 9.006, 6.385], [0.539, 3.223, 8.18], [4.599, 8.04, 8.184], [5.339, 2.128, 11.506], [9.618, 4.425, 10.337], [3.452, 7.263, 12.793], [5.016, 5.669, 6.134], [3.93, 6.607, 8.61], [6.759, 3.922, 17.57], [1.225, 7.38, 9.426], [2.86, 4.818, 12.092], [9.648, 1.973, 6.451], [4.716, 5.544, 7.712], [1.525, 0.808, 10.375], [10.43, 6.488, 9.168], [6.643, 5.344, 6.05], [5.637, 10.237, 8.973], [2.336, 6.854, 8.368], [2.965, 3.714, 7.594], [6.07, 1.26, 8.605], [9.442, 2.173, 12.057], [2.59, 8.778, 16.456], [10.417, 3.417, 6.661], [4.815, 8.59, 6.654], [0.698, 9.817, 12.716], [9.85, 0.458, 8.694], [10.242, 9.858, 11.358], [7.615, 8.415, 12.78], [1.614, 2.621, 12.634], [1.704, 7.025, 10.933], [3.967, 4.629, 5.387], [7.546, 1.38, 7.958], [0.984, 8.976, 9.259], [7.084, 7.325, 11.706], [3.644, 0.997, 6.869], [3.87, 9.921, 6.439], [9.304, 4.615, 6.43], [6.12, 1.143, 12.484], [1.226, 3.705, 5.679], [9.054, 5.818, 9.682], [9.172, 3.795, 11.745], [8.76, 9.914, 6.612], [3.258, 1.998, 5.623], [0.349, 10.34, 9.847], [1.888, 4.083, 16.042], [5.829, 2.138, 9.957], [7.601, 3.99, 11.718], [0.292, 8.594, 13.627], [2.073, 2.758, 8.546], [10.447, 4.747, 17.661], [3.179, 9.181, 21.791], [7.18, 10.216, 16.649], [8.512, 8.058, 20.038], [1.427, 8.067, 22.076], [6.576, 6.916, 17.223], [3.101, 2.028, 17.919], [7.63, 10.286, 10.645], [2.343, 9.871, 12.459], [5.501, 5.609, 19.439], [4.787, 3.922, 15.849], [3.54, 4.602, 18.017], [1.672, 3.683, 18.128], [2.846, 0.551, 19.225], [6.203, 1.263, 17.552], [10.178, 0.154, 23.179], [8.426, 4.252, 23.605], [4.925, 4.251, 23.613], [10.375, 2.712, 14.884], [8.429, 1.446, 23.554], [1.429, 9.506, 23.603], [4.888, 7.937, 19.957], [1.566, 5.199, 19.538], [1.143, 7.833, 19.92], [10.176, 9.182, 21.79], [8.426, 9.504, 23.605], [4.926, 6.694, 23.556], [3.178, 5.401, 23.181], [10.174, 1.404, 21.595], [3.179, 0.151, 23.182], [1.424, 6.696, 23.548], [8.429, 2.858, 19.971], [1.423, 1.447, 23.552], [10.035, 1.648, 19.485], [10.383, 4.788, 15.605], [2.988, 7.294, 17.094], [6.677, 0.152, 23.182], [3.18, 3.932, 21.79], [8.425, 2.816, 22.079], [8.615, 0.238, 19.658], [6.673, 3.933, 21.792], [3.179, 1.405, 21.599], [4.928, 9.502, 23.609], [10.252, 6.155, 19.328], [6.672, 6.655, 21.6], [0.266, 0.701, 13.534], [6.674, 9.183, 21.789], [1.388, 2.551, 19.911], [10.177, 6.654, 21.595], [8.426, 8.067, 22.079], [6.676, 5.401, 23.183], [4.864, 2.972, 17.577], [3.197, 8.753, 14.947], [6.678, 5.138, 15.931], [0.862, 0.009, 19.427], [6.469, 0.638, 19.557], [1.43, 4.254, 23.605], [3.178, 6.655, 21.598], [4.93, 1.445, 23.558], [0.988, 8.976, 16.097], [8.428, 6.693, 23.549], [6.725, 7.355, 19.188], [9.944, 9.092, 19.065], [10.178, 3.93, 21.79], [4.927, 8.065, 22.08], [1.429, 2.816, 22.078], [10.178, 5.402, 23.178], [8.236, 5.685, 19.403], [6.92, 4.236, 19.532], [0.158, 2.034, 17.59], [4.926, 2.814, 22.082], [6.676, 1.407, 21.598], [8.314, 0.428, 15.024], [7.981, 0.011, 12.712], [3.109, 8.61, 13.435], [5.22, 6.474, 15.252], [8.587, 5.476, 15.635], [4.645, 0.087, 19.829], [3.268, 5.6, 15.488], [5.187, 3.653, 12.054], [9.187, 9.982, 17.283], [3.357, 6.514, 19.292], [2.948, 9.859, 17.602], [5.834, 7.669, 16.044], [10.017, 7.466, 17.948], [2.575, 0.605, 11.449], [10.364, 0.601, 15.923], [5.44, 2.711, 19.69], [0.652, 7.904, 14.944], [3.665, 1.841, 11.579], [6.746, 4.245, 14.155], [6.738, 9.354, 18.48]]}, "structure_after_r2SCAN": {"cell_angstrom": [10.5, 10.5, 29.0], "elements": "O Si O Si O O O Si O O Si Si O O Si Si O Si O Si O O O O O O Si O O Si Si O Si O O O O O O O O O Si O Si Si Si Si O O O O O O O O Si Si O O O O Si Si O O Si O O O O Si O O Hf O Hf O O O O O O O Hf Hf O Hf O O O O O O O O O O O Hf O Hf O O O Hf Hf O Hf O Hf O O O O Hf O O O O O Hf Hf Hf O Hf O Hf O O O O O Hf Hf O Hf Hf Hf O Hf O Hf O O Ce Be O O O Ce O O Ce O Be O Be Ce O Be O O O", "tags": "10011010111001110001011000111001110010000001100101111000100010110011111012112111111111122212211122222221211122212221212122211111222121122221112211111111111111111111", "positions_angstrom": [[10.004, 4.215, 12.971], [8.084, 5.656, 6.815], [2.458, 1.23, 8.011], [0.044, 2.449, 13.182], [4.067, 6.261, 10.203], [4.621, 7.228, 5.72], [2.344, 3.364, 10.021], [8.967, 0.831, 7.4], [6.043, 8.986, 15.329], [6.096, 8.137, 10.698], [2.626, 3.303, 11.591], [7.81, 8.662, 7.017], [7.625, 8.585, 8.65], [8.339, 6.661, 10.838], [3.07, 6.384, 11.503], [6.702, 9.29, 9.75], [8.011, 5.58, 8.444], [2.859, 3.557, 5.982], [8.404, 7.239, 6.488], [6.401, 4.49, 12.538], [5.014, 1.647, 7.458], [6.233, 6.078, 12.313], [0.86, 6.352, 14.898], [6.356, 9.006, 6.385], [0.539, 3.223, 8.18], [4.599, 8.04, 8.184], [5.274, 2.105, 11.472], [9.633, 4.407, 10.283], [3.45, 7.292, 12.764], [5.016, 5.669, 6.134], [3.93, 6.607, 8.61], [6.559, 3.852, 17.324], [1.222, 7.381, 9.417], [2.838, 4.842, 12.105], [9.648, 1.973, 6.451], [4.716, 5.544, 7.712], [1.479, 0.834, 10.361], [10.43, 6.488, 9.168], [6.643, 5.344, 6.05], [5.637, 10.237, 8.973], [2.336, 6.854, 8.368], [2.965, 3.714, 7.594], [6.07, 1.26, 8.605], [9.431, 2.159, 11.94], [2.539, 8.747, 16.317], [10.417, 3.417, 6.661], [4.815, 8.59, 6.654], [0.643, 9.787, 12.643], [9.85, 0.458, 8.694], [10.192, 9.832, 11.3], [7.643, 8.361, 12.764], [1.565, 2.685, 12.624], [1.694, 7.029, 10.925], [3.967, 4.629, 5.387], [7.546, 1.38, 7.958], [0.984, 8.976, 9.259], [7.096, 7.294, 11.688], [3.644, 0.997, 6.869], [3.87, 9.921, 6.439], [9.304, 4.615, 6.43], [6.043, 1.115, 12.443], [1.226, 3.705, 5.679], [9.063, 5.809, 9.667], [9.128, 3.769, 11.66], [8.76, 9.914, 6.612], [3.258, 1.998, 5.623], [0.331, 10.337, 9.829], [1.704, 3.998, 15.773], [5.791, 2.141, 9.937], [7.553, 3.945, 11.557], [0.158, 8.635, 13.6], [2.073, 2.758, 8.546], [10.26, 4.653, 17.412], [2.976, 9.135, 21.516], [7.041, 10.137, 16.427], [8.322, 8.003, 19.768], [1.224, 8.021, 21.801], [6.394, 6.864, 16.984], [2.921, 1.95, 17.683], [7.614, 10.302, 10.614], [2.285, 9.835, 12.374], [5.299, 5.553, 19.181], [4.623, 3.807, 15.538], [3.38, 4.536, 17.69], [1.511, 3.625, 17.866], [2.68, 0.534, 19.07], [6.013, 1.186, 17.269], [9.975, 0.108, 22.904], [8.223, 4.205, 23.33], [4.722, 4.205, 23.337], [10.187, 2.633, 14.768], [8.226, 1.399, 23.279], [1.226, 9.459, 23.328], [4.701, 7.889, 19.682], [1.403, 5.151, 19.248], [0.927, 7.778, 19.645], [9.974, 9.135, 21.515], [8.223, 9.457, 23.33], [4.724, 6.648, 23.28], [2.976, 5.355, 22.906], [9.971, 1.358, 21.319], [2.976, 0.104, 22.907], [1.221, 6.649, 23.273], [8.228, 2.8, 19.695], [1.22, 1.401, 23.276], [9.84, 1.596, 19.234], [10.212, 4.765, 15.332], [2.928, 7.219, 16.825], [6.474, 0.106, 22.906], [2.977, 3.885, 21.515], [8.223, 2.77, 21.804], [8.444, 0.177, 19.369], [6.47, 3.886, 21.516], [2.976, 1.358, 21.324], [4.725, 9.456, 23.333], [10.048, 6.064, 19.046], [6.469, 6.609, 21.324], [0.254, 0.698, 13.426], [6.472, 9.137, 21.514], [1.202, 2.505, 19.653], [9.974, 6.607, 21.32], [8.223, 8.021, 21.804], [6.473, 5.354, 22.908], [4.687, 2.873, 17.279], [3.158, 8.94, 14.838], [6.567, 5.08, 15.72], [0.692, -0.031, 19.139], [6.281, 0.59, 19.302], [1.227, 4.207, 23.33], [2.976, 6.608, 21.322], [4.728, 1.399, 23.282], [0.919, 8.886, 16.027], [8.226, 6.646, 23.274], [6.542, 7.304, 18.936], [9.798, 9.006, 18.825], [9.975, 3.883, 21.515], [4.724, 8.018, 21.805], [1.226, 2.769, 21.802], [9.975, 5.355, 22.903], [8.033, 5.622, 19.133], [6.713, 4.182, 19.284], [-0.005, 1.971, 17.346], [4.723, 2.768, 21.807], [6.473, 1.36, 21.322], [8.225, 0.419, 14.846], [7.907, -0.025, 12.68], [3.101, 8.661, 13.356], [5.109, 6.373, 14.991], [8.45, 5.525, 15.432], [4.489, 0.041, 19.653], [3.14, 5.47, 15.252], [5.124, 3.647, 11.97], [9.051, 9.882, 17.026], [3.185, 6.451, 19.029], [2.88, 9.762, 17.514], [5.714, 7.59, 15.756], [9.806, 7.378, 17.686], [2.537, 0.594, 11.41], [10.3, 0.511, 15.772], [5.242, 2.652, 19.405], [0.524, 7.857, 14.87], [3.603, 1.828, 11.57], [6.75, 4.072, 14.01], [6.553, 9.301, 18.224]]}, "run_times": ["melt and quench of 2 cells with the learned potential PET-MAD, 64 runs (164 atoms): 2,115 to 5,025 s each on 4 vCPUs (AMD EPYC, Intel Xeon).", "r²SCAN relaxation, 128 runs (164 atoms): 393 to 2,494 s each on 16 vCPUs (AMD EPYC, Intel Xeon).", "HSE06 single point, 4 runs (164 atoms): 397 to 763 s each on 16 vCPUs (AMD EPYC)."]}